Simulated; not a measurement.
{"formula": "CaPtO3", "space_group": "Cmcm", "property": "quasiparticle band gap", "method": {"name": "G₀W₀ from r²SCAN, without phonons or spin–orbit coupling, but for the values that name the coupling", "program": "dft", "known_error": "In our tests on nine compounds of Fe, Co, Ni, Ru or Pt without moments, whose gaps are under 3 eV, G₀W₀ from r²SCAN missed the measured gap by 0.25 eV on average, and was usually too wide."}, "notes": ["For the gap with spin–orbit coupling, each band edge is moved as the coupling moves it in r²SCAN.", "Excitons absorb light below this gap: by some tens of meV in a covalent semiconductor, by up to several tenths of an eV in an oxide, and by 1 to 4 eV where molecular ions or separate groups, such as NO₂⁻ or VO₄³⁻, hold them.", "The DFT code gives the quasiparticle levels, and our own scripts extrapolate them in plane waves and k-points and interpolate them onto a denser mesh of k-points.", "Coordinates of k are in the reciprocal axes of the conventional cell.", "The remaining notes are on the crystal's structure and ground state.", "The measured crystal that matches it was made under high pressure, and may be only metastable at normal pressure."], "structure": {"cell": {"a": 3.142, "b": 9.892, "c": 7.35}, "sites": [["Ca", "4c", 0, 0.2496, 0.25], ["Pt", "4a", 0, 0, 0], ["O", "4c", 0, 0.9168, 0.25], ["O", "8f", 0, 0.372, 0.5473]], "relaxed_in": "r²SCAN", "starting_structure": "a measured one from the Crystallography Open Database"}, "values": {"band_gap_eV": 3.04, "gap_type": "indirect", "valence_top_at": "zone-boundary point k = (0, 1, 0)", "conduction_bottom_at": "near k = (0.33, 1, 0.33)", "least_direct_gap_eV": 3.19, "least_direct_gap_at": "zone-boundary point k = (0, 1, 0)", "numerical_error_eV": 0.07, "quasiparticle_weight_at_valence_top": 0.75, "quasiparticle_weight_at_conduction_bottom": 0.77, "gap_between_the_same_states_in_r²SCAN_eV": 1.69, "gap_between_the_same_states_with_bare_exchange_eV": 11.8, "band_gap_with_spin_orbit_eV": 3.08, "least_direct_gap_with_spin_orbit_eV": 3.21}, "ground_state": {"method": "r²SCAN", "program": "dft", "energy_above_hull_meV_per_atom": 0, "band_gap_eV": 1.67, "band_gap_with_spin_orbit_eV": 1.71, "magnetic_order": "none"}, "notes_on_the_results": {"notes": ["In r²SCAN the valence-band top lies elsewhere, at a point near k = (0.45, 1, 0). G₀W₀ puts the band there 0.09 eV below its own top.", "On 48 k-points, with the screening and the empty bands cut off at 100 eV, G₀W₀'s gap is an unconverged 2.91 eV. Extrapolating the mesh, from 24 and 48 points, changes that by −0.04 eV. Extrapolating the basis, by runs with harder PAW files and cutoffs of up to 260 eV on a coarser mesh, and by a remainder that is fitted to higher cutoffs in small cells, changes it by +0.16 eV. An edge lies between the mesh's points, where the correction is interpolated. The numerical error is about ±0.07 eV, mostly from the basis."]}, "run_times": {"this_property": ["G₀W₀@r²SCAN quasiparticle energies with their ground state, 6 runs (10 atoms): from 8 s (6 k-points, 305 bands, 100 eV screening cutoff) to 40 s (6 k-points, 1,133 bands, 260 eV screening cutoff) on 4 vCPUs (AMD EPYC), summing to 2.2 min.", "r²SCAN single point with band energies, 2 runs (10 atoms, 96 k-points): 5 s (bands at 11 k-points) and 13 s (bands at 5 k-points) on 4 vCPUs.", "r²SCAN+SOC single point with band energies (10 atoms, 96 k-points, with a search for the band edges over many further k-points): 3 s on one H100 GPU.", "Together these used 9.9 vCPU-minutes and 3 s of an H100."]}}